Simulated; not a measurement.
{"formula": "YSi3N5", "space_group": "P2_12_12_1", "property": "point defect", "of": {"defect": "N on Si's site", "site": ["Si", "4a", 0.0318, 0.6626, 0.8354]}, "method": {"name": "DD-RSH-CAM supercell at one k-point, with the atoms held where r²SCAN left them after a search in PBEsol, and corrected for its size", "program": "VASP 6.6.1, with our DFT code for the band gap and the permittivities, and pydefect 0.10.1 for the correction"}, "notes": ["Only the nearest neighbours are listed, so longer bonds may be left out.", "The remaining notes are on the crystal's structure and ground state.", "The gap in r²SCAN is typically 20 to 30% too narrow, by our tests."], "caution": "Some of these results are doubtful; see the notes after them.", "structure": {"cell": {"a": 4.715, "b": 7.74, "c": 11.158}, "sites": [["Y", "4a", 0.0034, 0.0536, 0.3201], ["Si", "4a", 0.0039, 0.7914, 0.5824], ["Si", "4a", 0.0318, 0.6626, 0.8354], ["Si", "4a", 0.0412, 0.9634, 0.0399], ["N", "4a", 0.0782, 0.8431, 0.9163], ["N", "4a", 0.1812, 0.8819, 0.1693], ["N", "4a", 0.183, 0.7045, 0.6994], ["N", "4a", 0.2048, 0.4782, 0.9002], ["N", "4a", 0.2275, 0.1452, 0.9839]], "relaxed_in": "r²SCAN", "starting_structure": "a guess, made by putting other elements into another crystal's structure, and relaxing or resizing it with learned potentials"}, "values": {"host_band_gap_eV": 5.9, "stable_charges": [1, 0, -1], "further_charges_may_be_stable": true, "transition_levels": [{"charges": "+1/0", "above_valence_band_eV": 2.54, "below_conduction_band_eV": 3.36}, {"charges": "0/-1", "above_valence_band_eV": 3.57, "below_conduction_band_eV": 2.33}]}, "ground_state": {"method": "r²SCAN", "program": "our DFT code", "energy_above_hull_meV_per_atom": 31, "magnetic_order": "none"}, "notes_on_the_results": {"notes": ["Charges from +1 to −1 were calculated, in a supercell of 72 atoms whose images lie 9.1 Å apart. There, at one mean-value k-point, away from Γ, VASP relaxed 14 defect structures with PBEsol, and then, with r²SCAN, the best at each charge that the defect held. A relaxation stops, often at its first step in the second functional, once it is predicted to gain under 4 meV more in the first or 8 meV in the second, and that gain is counted. One that runs out of steps may have up to 50 meV left. The size correction (after Kumagai and Oba) uses a static permittivity of 12.4 to 17.3 by axis. Of three sites it is on the one that is lowest at a charge of +1, by 0.67 and 1.59 eV in PBEsol. Its other charges were started only there, and on another site its levels may differ.", "VASP then ran DD-RSH-CAM on three of the defect's structures and on the perfect cell, with the atoms held. Those are the states that were stable in r²SCAN or might become so, and the hybrid hasn't tested any other charge. The valence-band top is the perfect cell's highest level, moved by r²SCAN's step from its k-point to the true top, and the gap of 5.9 eV is DD-RSH-CAM's by our DFT code. DD-RSH-CAM's share of exact exchange falls from 100% at short range to 21% at long range, which is the inverse of the crystal's electronic permittivity, and is half way between at 0.3 Å.", "As the Fermi level rises through the gap, the defect's charge seems to go from +1 to 0, then −1. (+1/0) lies 2.54 eV above the valence-band top and 3.36 eV below the conduction-band bottom. (0/−1) lies 3.57 eV above the valence-band top and 2.33 eV below the conduction-band bottom.", "Counting from the valence-band top, the study from r²SCAN's energies, in HSE06's gap of 5.1 eV, has (+1/0) at 2.26 eV; (0/−1) at 3.08 eV. That puts (+1/0) 2.88 eV and (0/−1) 2.06 eV below HSE06's conduction-band bottom.", "At a charge of +1, it has 3 N at 1.31 to 1.35 Å, where Si had 4 N at 1.68 to 1.80 Å (of which 1 N is now 2.69 Å away), and lies 0.7 Å off the site. At a charge of 0, with one unpaired electron and 64% of the atoms' spin on one N, it has 3 N at 1.39 Å, where Si had 4 N at 1.68 to 1.80 Å (of which 1 N is now 2.61 Å away), and lies 0.6 Å off the site. At a charge of −1, it has 3 N at 1.46 Å, where Si had 4 N at 1.68 to 1.80 Å (of which 1 N is now 2.56 Å away), and lies 0.4 Å off the site.", "At a charge of +1, DD-RSH-CAM leaves a force of 1.6 eV/Å, net of any in the perfect cell, on an atom, so that state might gain up to some tenths of an eV by relaxing.", "The study in r²SCAN has these doubts, which the hybrid hasn't tested. A separate search, for the crystal's doping limits, found this defect lower, with a formation energy at the valence-band top of 3.64 eV at a charge of +3, 8.58 eV at −1, 11.72 eV at −2, 15.78 eV at −3, 20.46 eV at −4, 23.74 eV at −5 and 33.74 eV at −7, though perhaps on another site. So a stable charge or a level may be missing or wrong here."], "on_the_method": {"known_error": "This sort of defect wasn't checked systematically, but donors' levels deeper than 0.1 eV were 0.4 eV from measured ones on average, and anion vacancies' 0.2 eV."}}, "run_times": {"this_property": ["Our DFT code, r²SCAN DFPT permittivity and Born charges with their ground state (36 atoms, 30 k-points, further k-points of its own for the field's response): 28 s on 16 vCPUs (AMD EPYC).", "Our DFT code, RPA@r²SCAN dielectric matrix at one q-point with its ground state (36 atoms, 2 k-points, 1,699 empty bands, 150 eV screening cutoff): 54 s on 16 vCPUs (AMD EPYC).", "Our DFT code, DD-RSH-CAM single point (36 atoms, 18 k-points): 1.7 min on 16 vCPUs (AMD EPYC).", "Our DFT code, DD-RSH-CAM's screened stand-in single point with band energies (36 atoms, 18 k-points, bands at 6 k-points): 3.8 min on 16 vCPUs (AMD EPYC).", "Our DFT code, r²SCAN single point (36 atoms, 30 k-points): 22 s on 4 vCPUs (AMD EPYC).", "Our DFT code, HSE06 single point with band energies (36 atoms, 18 k-points, bands at 6 k-points): 3.4 min on 16 vCPUs (AMD EPYC).", "Our DFT code, r²SCAN single point with band energies (36 atoms, 72 k-points, bands at 4 k-points): 16 s on 16 vCPUs (AMD EPYC).", "Our DFT code, r²SCAN DFPT Γ-point phonons, permittivity and Born charges with their ground state (36 atoms, 30 k-points, further k-points of its own for the field's response): 2.4 min on 16 vCPUs (AMD EPYC).", "pydefect, finite-size charge corrections, 14 runs: 2 s each on 4 vCPUs, summing to 28 s.", "Its runs, timed or not, include those on the perfect crystal, and the semilocal search for the defect's structures."]}}